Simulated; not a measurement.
{"formula": "InVSe2", "space_group": "Cm", "property": "magnetic ground state among collinear orders", "method": {"name": "r²SCAN+rVV10", "program": "dft", "known_error": "On insulators without a U in our tests, it told rightly whether a magnet has a net moment or is an antiferromagnet in 124 of 135, missed measured ordered moments by 0.4 μB on average, and gave an order to 9 of 22 that really have none. Its competing phases and elements may have used any of our builds. Put on one zero, their energies agreed within 0.13 meV per atom in nine of ten, but about one magnetic run in fifty ended in another state."}, "notes": ["The moments are spins alone, and a site's is that within a sphere whose radius is about 0.4 of its atom's shortest bond.", "A label such as V2 counts that element's sites, in the structure's order."], "caution": "Some of these results are doubtful; see the notes after them.", "values": {"magnetic_order": "ferromagnetic", "kind_of_order_is_decided_in_this_method": false, "net_moment_μB_per_formula_unit": 2.0, "magnetisation_T": 0.25, "site_moments_μB": {"V2": 1.84, "V1": 1.93, "Se2": -0.08, "Se4": -0.1, "Se3": -0.07, "Se1": -0.11}}, "structure": {"cell": {"a": 16.421, "b": 3.719, "c": 6.177, "beta": 95.69}, "sites": [["In", "2a", 0, 0, 0], ["In", "2a", 0.4235, 0, 0.5659], ["V", "2a", 0.2086, 0, 0.1342], ["V", "2a", 0.7046, 0, 0.5551], ["Se", "2a", 0.1072, 0, 0.4066], ["Se", "2a", 0.2811, 0, 0.7769], ["Se", "2a", 0.6264, 0, 0.9084], ["Se", "2a", 0.8055, 0, 0.2813]], "relaxed_in": "r²SCAN+rVV10", "starting_structure": "a calculated one from the Alexandria database"}, "ground_state": {"method": "r²SCAN+rVV10", "program": "dft", "energy_above_hull_meV_per_atom": 126}, "notes_on_the_results": {"notes": ["By their coarse meshes of k-points, the list's energies can be several meV off.", "The runs in the list of orders had another structure, spin state or filling of the orbitals than the ground state, so their energies don't measure the coupling of its spins.", "The crystal's relaxation began in space group R3m with 4 atoms in the primitive cell, and didn't keep that symmetry.", "The magnetic order is undecided, since an order that lay near or below parallel spins in rougher runs has no final run on this structure. The values are for the lowest that has one.", "This is the lowest state found from 19 collinear starts. The list's distances and energies, per V, are from rougher runs with fewer k-points, on one structure from earlier in the search, far from the final one. With the two compared states relaxed and with the full k-points, the best other state (spins opposed in 1/3 of the pairs at 3.64 Å and 1/6 at 8.49 Å) lies 27 meV per V higher. The list leaves out further states, from +1.3 up.", "Parallel spins gain 140 meV per V on leaving the crystal's symmetry, under which the electrons share a degenerate level's orbitals equally. That comes from filling some of those orbitals rather than others, together with the distortion, and mostly from the filling if the atoms hardly move.", "Another order, which lay 27 meV per V below parallel spins in the rougher runs, has no final run on this state's structure. So their lead may be smaller.", "Calculated moments can open a gap as narrow as this crystal's in one that is really a metal, as r²SCAN's do in TaSe₂, though a real gap may also be wider."]}}